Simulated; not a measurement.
{"formula": "SrMo6Se8", "space_group": "R-3", "property": "electric field gradients and quadrupole couplings", "method": {"name": "r²SCAN", "program": "dft", "known_error": "In our tests on 74 crystals, 83 quadrupole couplings of various elements lay typically 10% from the measured ones, and within 25% four times in five, though small ones can be far off."}, "notes": ["The gradients are for atoms at rest. Vzz is the tensor's principal value of largest size. A coupling is the size of eQVzz/h, for the isotope's tabulated quadrupole moment Q (Stone, IAEA, INDC(NDS)-0833, 2021). A site's number counts its element's sites in the structure's order."], "caution": "Some of these results are doubtful; see the notes after them.", "values": {"sites": {"Sr": {"Vzz_1e21_V_per_m2": -5.25, "asymmetry": 0.0, "isotope": "87Sr", "quadrupole_coupling_size_MHz": 38.7, "highest_NQR_line_MHz": 6.45}, "Mo": {"Vzz_1e21_V_per_m2": -3.13, "asymmetry": 0.36, "Vzz_axis": "at 20° to its shortest bond (to Se)", "isotope": "95Mo", "quadrupole_coupling_size_MHz": 1.66, "highest_NQR_line_MHz": 0.487}, "Se1": {"Vzz_1e21_V_per_m2": -0.83, "asymmetry": 0.0}, "Se2": {"Vzz_1e21_V_per_m2": -7.96, "asymmetry": 0.88}}}, "structure": {"cell": {"a": 9.653, "c": 12.143}, "sites": [["Sr", "3a", 0, 0, 0], ["Mo", "18f", 0.0132, 0.165, 0.4091], ["Se", "6c", 0, 0, 0.2451], ["Se", "18f", 0.0057, 0.3716, 0.2504]], "relaxed_in": "r²SCAN", "starting_structure": "a calculated one from the Alexandria database"}, "ground_state": {"method": "r²SCAN", "program": "dft", "energy_above_hull_meV_per_atom": 0, "magnetic_order": "none"}, "notes_on_the_results": {"notes": ["By Löwdin's projections, Mo's d orbitals hold 5.21 electrons, and dxy + dx²−y² − (dxz + dyz)/2 − dz² is −0.02, with z along the axis of Vzz. These counts move charge from anions to cations, so they compare only between sites with like neighbours, and to about 0.03 electron. A positive imbalance makes Vzz more positive, but uneven p orbitals, which aren't counted, often outweigh it.", "At Sr, Se1 and Se2, a coarser mesh of k-points may change the gradient by up to a quarter, or by 0.04 × 10²¹ V/m² where it is small.", "Where the asymmetry is near 1, Vzz's sign and axis say little.", "The remaining notes are on the crystal's structure and ground state.", "The ground state's Fermi level lies about 0.2 eV below a gap of about 1.3 eV, with 2 holes between them for every 15 atoms."]}, "run_times": {"this_property": ["r²SCAN single point with electric field gradients, 2 runs (15 atoms): 14 s (250 k-points) and 31 s (648 k-points) on 16 vCPUs.", "r²SCAN single point (15 atoms, 250 k-points): 21 s on 16 vCPUs (Intel Xeon).", "Together these used 18 vCPU-minutes."]}}